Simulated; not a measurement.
{"film": "hydrogenated amorphous silicon carbonitride (SiCN:H) with 39% H", "guest": "Ir", "method": "Plane-wave PAW DFT in our DFT code, at Γ, in fixed periodic cells with one added atom of the guest. Many starts were proposed by a learned potential, and r²SCAN found every structure here, with a cutoff of 330 eV, coarse grids and a held total spin. Energies are single points at those structures, with a free spin and the program's search for lower electronic states, in r²SCAN, r²SCAN+rVV10 and PBEsol at 570 eV, and in HSE06 and DD-PBE0 at 510 eV. (The cutoffs are smooth, and the program's warnings quote their upper ends, 10% higher.) Another method may prefer another site, spin or path than r²SCAN's. DD-PBE0 is PBE0 with 1/ε∞ of exact exchange, here 0.3. A full shell with a wide gap was tested for a magnetic state only in r²SCAN. There is no spin–orbit coupling, and no thermal or zero-point term. A cell's highest filled and lowest empty Kohn–Sham levels are given where they lie at the guest, shifted for its images, which can put them outside the gap.", "cells": "The film is modelled by 5 periodic cells, with no surface, which were chosen from 12 for a low energy and a wide gap. Each was built from chosen groups, with no dangling bond, by Wooten, Winer and Weaire's bond switching on our own rough springs, at a chosen 1.9 g/cm³, so its chemistry is assumed, and a deposited film has more defects. The learned potential PET-MAD-S 1.6 then relaxed each, with or without a brief anneal, and kept whichever of 50 or more local disturbances lowered it, and r²SCAN+rVV10 relaxed it to zero stress. This record uses 4 of them.", "check_against_measurements": "We found no measured energy of solution or charge level to check these against. Ten ions' bonds in silica, two silicate glasses and As₂Se₃ were a mean of 3.7% from those in X-ray absorption, and mostly too long, which missed our mark of 3%. The measured ions have compensating charges nearby, which these lack, and six are in a glass of another composition.", "known_errors": "Cells scatter by a median 0.14 eV, and in 10 trials another seed's first search moved the stablest energy by a mean of 0.15 eV (each about 6% of a typical one), and at worst by 0.65 eV. In cells four times as large, 9 energies at charge +1 moved by a mean of 0.02 eV (about 1%), 16 at +2 by 0.10 eV (2%), and 10 at higher charges by 0.25 eV (5%), and at worst by 0.53 eV. About a tenth of charged sites have a potential that is centred away from the guest, and can be further off. VASP's r²SCAN, at the same structures, differed from 21 energies of solution by a mean of 0.04 eV (1.5%). A search twice as hard found a site over 0.1 eV lower for 16 of 81 charges, and ended that much higher for 3. Real films have rarer and deeper sites, and other defects, than a few small cells do, and their density may differ.", "film_alone": {"atoms_in_a_cell": {"Si": 36, "N": 22, "C": 28, "H": 54}, "density_g_per_cm3": 1.89, "r²SCAN_permittivity_at_Γ_as_a_median_of_three_cells": {"static": 4.92, "optical": 3.31}, "gap_at_Γ_eV": {"r²SCAN": 4.04, "r²SCAN+rVV10": 3.95, "PBEsol": 3.52, "HSE06": 4.76, "DD-PBE0": 5.89}}, "definitions": "An energy of solution is that of moving one atom from its own crystal (fcc Ir, relaxed in each semilocal method on a dense mesh), or from the vacuum, to the lowest site found in a cell. Any electrons go to or from the middle of that method's gap. A real contact sets another Fermi level, and each eV higher adds the charge × 1 eV, so a negative energy needn't mean that the metal dissolves. A charge is the whole cell's, and needn't be the guest's oxidation state. Its images are corrected by Kumagai and Oba's scheme. Charges from −1 to +3 were tried. A learned potential relaxed over 100 starts in a cell, in its voids and its bonds, and at each charge r²SCAN relaxed the lowest few and some others. In cell 1 r²SCAN also started from low sites found there for Os. The guest replaces no atom, so a slow reaction with the film could end lower. A charge has values only if r²SCAN leaves no loose electron, hole or spin in the film in at least half of the cells, though the film's own bonds may take up or give a pair of electrons. A level under 0 or over the gap lies in a band. Two of the film's atoms count as bonded up to 0.33 Å over their covalent radii's sum, unless both are Si, Ge, B or P and they share two or more N, O or C neighbours. A bond is listed as broken or made only if their distance also changes by over 0.5 Å, and a metal's contacts with metals, Si or Ge aren't listed.", "stablest_charge_at_mid-gap": {"r²SCAN": "−1", "r²SCAN+rVV10": "0", "PBEsol": "−1", "HSE06": "0", "DD-PBE0": "0"}, "its_mean_energy_of_solution_eV": {"from_its_crystal": {"r²SCAN": 1.74, "r²SCAN+rVV10": 1.84, "PBEsol": 1.86}, "from_the_free_atom": {"r²SCAN": -5.36, "r²SCAN+rVV10": -5.74, "PBEsol": -6.52, "HSE06": -4.74, "DD-PBE0": -4.58}}, "references'_moments_μB": {"the_free_atom": 3.0}, "mean_charge_levels_over_the_valence_edge_eV": {"r²SCAN": {"+3/+1": -0.47, "+1/0": 1.53, "0/−1": 1.99}, "r²SCAN+rVV10": {"+3/+1": -0.46, "+1/0": 1.54, "0/−1": 1.98}, "PBEsol": {"+3/+1": -0.48, "+1/0": 1.55, "0/−1": 1.74}, "HSE06": {"+3/+1": 0.1, "+1/0": 2.18, "0/−1": 2.5}, "DD-PBE0": {"+3/+1": 0.69, "+1/0": 2.79, "0/−1": 3.11}}, "methods_agree_on": {"the_stablest_charge": false, "the_sign_from_its_crystal": true, "the_sign_from_the_free_atom": true}, "by_charge": {"−1": {"mean_from_its_crystal_eV": {"r²SCAN": 1.74, "r²SCAN+rVV10": 1.84, "PBEsol": 1.86}, "mean_from_the_free_atom_eV": {"r²SCAN": -5.36, "r²SCAN+rVV10": -5.73, "PBEsol": -6.52, "HSE06": -4.62, "DD-PBE0": -4.42}, "r²SCAN_lowest_sites": {"cell 1": {"from_its_crystal_eV": 1.6, "charge_correction_in_that_eV": 0.37, "film's_bonds_changed": {"broken": {"Si–C": 1, "Si–H": 1}}, "neighbours_Å": "H 1.61, C 2.18, Si 2.23, Si 2.24", "guest's_Bader_charge_e": -1.27, "cell's_moment_μB": 0, "highest_filled_level": {"over_the_film's_valence_edge_eV": 1.33, "share_on_the_guest": 0.54}, "atoms_within_3.6_Å_of_the_guest_xyz": "H 1.39 0.62 0.50; C -1.81 -1.04 -0.61; Si -0.73 2.10 0.06; Si -0.83 0.42 2.04; H 2.27 0.15 -1.63; Si -0.86 -2.61 -0.59; N -1.54 1.99 1.62; H 2.66 -0.98 1.19; H 0.34 3.13 0.20; Si -3.06 -0.83 0.76; N 2.83 -0.68 -1.48; H 0.03 0.57 3.25; C -2.16 -0.90 2.38; C 0.96 -3.10 -0.96; N 0.76 -1.21 -3.09; N -1.60 2.74 -1.34; Si 1.93 -2.01 -2.10; H 3.10 1.49 1.01"}, "cell 2": {"from_its_crystal_eV": 1.89, "charge_correction_in_that_eV": 0.36, "film's_bonds_changed": {"broken": {"Si–N": 1, "Si–H": 1}}, "neighbours_Å": "H 1.62, N 2.14, Si 2.24, Si 2.29, N 2.45", "guest's_Bader_charge_e": -1.0, "cell's_moment_μB": 0, "highest_filled_level": {"over_the_film's_valence_edge_eV": 1.96, "share_on_the_guest": 0.49}, "atoms_within_3.6_Å_of_the_guest_xyz": "H -0.08 -1.36 -0.87; N 0.32 1.86 1.01; Si -1.33 1.35 -1.21; Si -1.64 -0.96 1.27; N 1.72 1.15 -1.30; H 0.18 1.79 2.00; Si 1.81 2.08 0.27; H 1.52 -0.73 2.26; H 2.56 -1.27 -0.16; H 2.57 0.60 -1.46; H -1.14 -0.36 -2.94; C -2.00 0.15 -2.51; H -2.56 -0.60 -1.95; H 0.02 0.74 3.37; N -2.69 2.17 -0.40; C -2.29 -2.59 0.48; H -2.55 -2.37 -0.56; N -3.13 0.03 1.63; C -0.31 2.82 -2.17; H -1.42 -3.25 0.44"}, "cell 3": {"from_its_crystal_eV": 1.77, "charge_correction_in_that_eV": 0.47, "film's_bonds_changed": {"broken": {"Si–N": 1, "Si–C": 2, "Si–H": 5, "C–H": 2}, "made": {"Si–H": 3, "Si–C": 1, "Si–N": 2, "C–H": 2}}, "neighbours_Å": "H 1.62, H 1.64, C 2.15, Si 2.23, Si 2.35", "guest's_Bader_charge_e": -0.8, "cell's_moment_μB": 0, "highest_filled_level": {"over_the_film's_valence_edge_eV": 2.18, "share_on_the_guest": 0.33}, "atoms_within_3.6_Å_of_the_guest_xyz": "H -0.37 -0.71 -1.41; H 1.59 -0.26 -0.33; C 0.65 0.22 2.03; Si 0.50 1.67 -1.38; Si -2.17 0.89 -0.10; H 0.52 -0.79 2.46; H 1.49 -2.30 0.01; H -0.94 0.56 -2.55; H 1.71 0.45 2.13; H 0.48 -2.47 -1.91; N -0.67 1.53 -2.70; Si -0.43 1.32 2.96; H -2.94 0.66 -1.36; N 0.61 3.23 -0.48; H -0.93 -3.11 0.91; H 1.99 -2.15 1.67; N -2.05 2.68 -0.37; C 2.17 -2.71 0.76; N 2.08 2.15 -1.97"}, "cell 4": {"from_its_crystal_eV": 1.71, "charge_correction_in_that_eV": 0.38, "film's_bonds_changed": {"broken": {"Si–C": 2, "Si–H": 1}}, "neighbours_Å": "H 1.56, C 2.14, Si 2.23, Si 2.32, C 2.42, N 2.47", "guest's_Bader_charge_e": -0.65, "cell's_moment_μB": 0, "highest_filled_level": {"over_the_film's_valence_edge_eV": 2.23, "share_on_the_guest": 0.23}, "lowest_empty_level": {"over_the_film's_valence_edge_eV": 3.76, "share_on_the_guest": 0.2}, "atoms_within_3.6_Å_of_the_guest_xyz": "H -0.80 -1.16 -0.67; C 0.78 -1.21 1.58; Si 1.83 -0.17 -1.28; Si -1.76 1.50 -0.13; C 0.59 0.77 -2.21; N 1.28 1.58 1.41; H 0.01 -1.79 2.09; H 0.57 2.20 1.78; Si 1.58 0.16 2.49; Si 0.44 2.56 -1.96; C 3.15 0.82 -0.38; Si 2.39 2.33 0.24; Si 2.10 -2.45 1.05; H -0.13 -3.00 -1.62; C -1.03 3.20 -0.98"}}}, "0": {"mean_from_its_crystal_eV": {"r²SCAN": 1.77, "r²SCAN+rVV10": 1.84, "PBEsol": 1.88}, "mean_from_the_free_atom_eV": {"r²SCAN": -5.33, "r²SCAN+rVV10": -5.74, "PBEsol": -6.49, "HSE06": -4.74, "DD-PBE0": -4.58}, "r²SCAN_lowest_sites": {"cell 1": {"from_its_crystal_eV": 2.14, "film's_bonds_changed": {"broken": {"Si–C": 1, "Si–H": 1}}, "neighbours_Å": "H 1.61, C 2.15, Si 2.28, Si 2.35", "guest's_Bader_charge_e": -0.92, "cell's_moment_μB": 1.0, "guest's_Hirshfeld_moment_μB": 0.56, "highest_filled_level": {"over_the_film's_valence_edge_eV": 0.69, "share_on_the_guest": 0.34}, "lowest_empty_level": {"over_the_film's_valence_edge_eV": 1.73, "share_on_the_guest": 0.45}, "atoms_within_3.6_Å_of_the_guest_xyz": "H 1.08 0.54 1.07; C -1.93 -0.86 -0.39; Si -0.74 2.16 0.10; Si -0.89 0.45 2.13; Si -1.00 -2.46 -0.38; N 2.57 -0.46 -1.16; H 2.48 -0.89 1.39; N -1.47 2.04 1.68; H 2.44 0.33 -1.78; H 0.43 3.08 0.18; N 0.62 -1.03 -2.88; C 0.83 -2.93 -0.73; Si 1.78 -1.84 -1.88; H 0.06 0.53 3.28; Si -3.23 -0.67 0.97; H 1.44 -3.16 0.15; C -2.28 -0.76 2.55; N -1.67 2.85 -1.20; H 2.89 1.66 1.23"}, "cell 2": {"from_its_crystal_eV": 1.98, "film's_bonds_changed": {"broken": {"Si–N": 1, "Si–H": 1}}, "neighbours_Å": "H 1.64, N 1.96, Si 2.30, Si 2.31, N 2.50", "guest's_Bader_charge_e": -0.68, "cell's_moment_μB": 1.0, "guest's_Hirshfeld_moment_μB": 0.56, "highest_filled_level": {"over_the_film's_valence_edge_eV": 0.56, "share_on_the_guest": 0.39}, "lowest_empty_level": {"over_the_film's_valence_edge_eV": 1.96, "share_on_the_guest": 0.46}, "atoms_within_3.6_Å_of_the_guest_xyz": "H 0.22 -1.50 -0.61; N 0.53 1.57 1.05; Si -1.29 1.48 -1.21; Si -1.62 -0.96 1.35; N 1.80 1.15 -1.30; H 0.25 1.70 2.01; Si 1.96 2.06 0.27; H 2.66 -1.26 -0.10; H 1.63 -0.79 2.34; H 2.62 0.57 -1.48; C -1.89 0.18 -2.43; H -1.04 -0.33 -2.89; H -2.47 -0.56 -1.88; C -2.24 -2.57 0.52; N -2.61 2.24 -0.34; H -2.51 -2.35 -0.51; N -3.05 0.07 1.69; H 0.09 0.77 3.42; H -1.37 -3.23 0.49; C -0.23 2.86 -2.13"}, "cell 3": {"from_its_crystal_eV": 1.44, "film's_bonds_changed": {"broken": {"Si–N": 1, "Si–C": 2, "Si–H": 5, "C–H": 2}, "made": {"Si–H": 3, "Si–C": 1, "Si–N": 2, "C–H": 2}}, "neighbours_Å": "H 1.63, H 1.63, C 2.12, Si 2.30, Si 2.32", "guest's_Bader_charge_e": -0.93, "cell's_moment_μB": 1.0, "guest's_Hirshfeld_moment_μB": 0.54, "highest_filled_level": {"over_the_film's_valence_edge_eV": 1.67, "share_on_the_guest": 0.39}, "lowest_empty_level": {"over_the_film's_valence_edge_eV": 2.71, "share_on_the_guest": 0.41}, "atoms_within_3.6_Å_of_the_guest_xyz": "H -0.99 -0.82 -1.01; H 0.76 -0.32 -1.41; C 0.88 0.47 1.87; Si -2.03 1.06 -0.18; Si 0.73 1.73 -1.37; H 1.03 -0.51 2.34; H 1.87 -1.84 -0.22; H 1.85 0.95 1.75; H -0.70 0.59 -2.61; H 0.35 -2.49 -1.84; N -0.45 1.57 -2.68; H -0.70 -3.00 0.87; H -2.75 0.82 -1.45; H 2.31 -1.73 1.47; Si -0.19 1.48 2.93; N -1.79 2.81 -0.41; N 0.86 3.27 -0.47; C 2.43 -2.33 0.58; H -0.46 -2.43 2.50"}, "cell 4": {"from_its_crystal_eV": 1.51, "film's_bonds_changed": {"broken": {"Si–C": 2, "Si–H": 1}}, "neighbours_Å": "H 1.56, C 2.09, Si 2.26, Si 2.31, C 2.43, N 2.46", "guest's_Bader_charge_e": -0.58, "cell's_moment_μB": 1.0, "guest's_Hirshfeld_moment_μB": 0.32, "highest_filled_level": {"over_the_film's_valence_edge_eV": 1.14, "share_on_the_guest": 0.24}, "lowest_empty_level": {"over_the_film's_valence_edge_eV": 2.12, "share_on_the_guest": 0.32}, "atoms_within_3.6_Å_of_the_guest_xyz": "H -0.77 -1.18 -0.66; C 0.79 -1.16 1.55; Si 1.84 -0.08 -1.31; Si -1.69 1.52 -0.43; C 0.57 0.82 -2.22; N 1.25 1.61 1.38; H 0.04 -1.80 2.04; H 0.59 2.26 1.78; Si 1.59 0.21 2.49; C 3.15 0.87 -0.39; Si 0.49 2.64 -2.01; Si 2.39 2.38 0.23; Si 2.13 -2.42 1.03; H -0.12 -2.99 -1.61; C -1.01 3.23 -1.04; H 1.47 -3.26 0.01; N 2.53 -1.48 -2.06"}}}, "+1": {"mean_from_its_crystal_eV": {"r²SCAN": 2.26, "r²SCAN+rVV10": 2.27, "PBEsol": 2.09}, "mean_from_the_free_atom_eV": {"r²SCAN": -4.85, "r²SCAN+rVV10": -5.3, "PBEsol": -6.28, "HSE06": -4.54, "DD-PBE0": -4.43}, "r²SCAN_lowest_sites": {"cell 1": {"from_its_crystal_eV": 2.65, "charge_correction_in_that_eV": 0.28, "film's_bonds_changed": {"broken": {"Si–C": 1, "Si–H": 2}, "made": {"Si–N": 1}}, "neighbours_Å": "H 1.66, H 1.66, C 2.06, Si 2.27, Si 2.32", "guest's_Bader_charge_e": -0.91, "cell's_moment_μB": 0, "lowest_empty_level": {"over_the_film's_valence_edge_eV": 1.91, "share_on_the_guest": 0.31}, "atoms_within_3.6_Å_of_the_guest_xyz": "H 1.04 1.28 -0.16; H 1.35 0.76 0.61; C -1.52 -1.33 -0.42; Si -1.66 1.52 0.30; Si -0.55 0.26 2.24; N -1.27 1.86 1.94; Si -0.58 -2.94 -0.38; Si -2.71 -1.14 0.97; N -1.80 2.54 -1.07; H 2.82 -0.17 -1.73; N 0.99 -1.49 -2.80; H 0.51 0.32 3.27; C -1.86 -1.09 2.60; N 3.03 -0.98 -1.15; Si -2.60 -1.16 -1.96; N -3.35 0.58 0.63; H -0.48 1.37 -3.18; H 2.91 -1.22 1.54"}, "cell 2": {"from_its_crystal_eV": 2.79, "charge_correction_in_that_eV": 0.18, "film's_bonds_changed": {"broken": {"Si–H": 2, "Si–N": 1, "Si–C": 1}, "made": {"Si–H": 1, "Si–N": 1}}, "neighbours_Å": "H 1.60, C 2.19, N 2.20, Si 2.29, Si 2.31, N 2.32", "guest's_Bader_charge_e": -0.33, "cell's_moment_μB": 0, "highest_filled_level": {"over_the_film's_valence_edge_eV": -0.03, "share_on_the_guest": 0.55}, "lowest_empty_level": {"over_the_film's_valence_edge_eV": 2.95, "share_on_the_guest": 0.22}, "atoms_within_3.6_Å_of_the_guest_xyz": "H 0.41 -0.99 -1.19; C -1.70 0.83 -1.11; N 1.77 -0.78 1.04; Si -0.95 -1.03 1.80; Si -0.93 2.11 -0.15; N -0.77 1.66 1.42; H -0.47 -2.44 -0.02; H 2.40 -1.06 0.29; H 2.18 1.83 0.62; C -1.31 -2.50 0.69; Si 2.36 0.80 1.68; H 1.24 0.81 -3.10; Si 1.65 -2.13 2.26; Si -3.45 0.49 -0.58; N -2.32 -0.47 2.64; Si -2.67 -2.29 -0.50; C 0.24 -1.51 3.24"}, "cell 3": {"from_its_crystal_eV": 1.29, "charge_correction_in_that_eV": 0.16, "film's_bonds_changed": {"broken": {"Si–N": 1, "Si–C": 2, "Si–H": 5, "C–H": 2}, "made": {"Si–H": 3, "Si–C": 1, "Si–N": 2, "C–H": 2}}, "neighbours_Å": "H 1.57, H 1.64, H 1.79, C 2.12, Si 2.14", "guest's_Bader_charge_e": -0.52, "cell's_moment_μB": 0, "highest_filled_level": {"over_the_film's_valence_edge_eV": -0.51, "share_on_the_guest": 0.21}, "lowest_empty_level": {"over_the_film's_valence_edge_eV": 2.41, "share_on_the_guest": 0.26}, "atoms_within_3.6_Å_of_the_guest_xyz": "H -0.98 -0.76 0.96; H -0.68 -0.77 -1.27; H 1.33 0.57 -1.05; C 1.11 0.47 1.75; Si -1.72 1.27 -0.01; H 1.28 -0.45 2.32; H -0.52 0.68 -2.58; H 2.16 -1.60 -0.41; H 2.08 0.93 1.52; Si 1.02 1.99 -1.69; H -0.46 -2.94 0.73; H 0.74 -2.24 -2.02; Si 0.06 1.56 2.77; N -0.25 1.64 -2.80; H 2.49 -1.69 1.32; N -1.57 2.88 -0.58; H -0.20 -2.36 2.35; C 2.65 -2.20 0.37; N -1.55 0.87 3.05; H -3.26 -1.21 -0.71; N 1.12 3.36 -0.62"}, "cell 4": {"from_its_crystal_eV": 2.3, "charge_correction_in_that_eV": 0.26, "film's_bonds_changed": {"broken": {"Si–H": 1}}, "neighbours_Å": "H 1.57, H 1.64, N 2.17, Si 2.25, N 2.37", "guest's_Bader_charge_e": -0.26, "cell's_moment_μB": 0, "lowest_empty_level": {"over_the_film's_valence_edge_eV": 2.64, "share_on_the_guest": 0.27}, "atoms_within_3.6_Å_of_the_guest_xyz": "H 0.06 0.95 -1.25; H 0.74 1.41 0.41; N -1.41 -1.42 -0.85; Si -2.25 0.11 0.00; N -0.39 -1.69 1.61; Si 1.40 0.82 1.95; N 2.05 -2.13 -0.49; Si -1.23 -2.71 0.39; H 1.60 0.68 -2.59; Si -1.25 -0.54 2.82; H 2.98 -0.59 0.88; C 2.51 -0.66 1.85; C -2.68 0.36 1.86; Si -0.93 -1.80 -2.58; Si 1.30 -2.10 2.18; C 0.23 0.52 3.32; H -2.24 2.60 0.24; H 2.87 -1.93 0.07; C 2.55 0.17 -2.44; Si 2.33 -1.65 -2.12; H 3.09 0.67 -1.64"}}}, "+2": {"mean_from_its_crystal_eV": {"r²SCAN": 4.82, "r²SCAN+rVV10": 4.78, "PBEsol": 4.47}, "mean_from_the_free_atom_eV": {"r²SCAN": -2.28, "r²SCAN+rVV10": -2.79, "PBEsol": -3.9, "HSE06": -2.15, "DD-PBE0": -2.07}, "r²SCAN_lowest_sites": {"cell 1": {"from_its_crystal_eV": 5.51, "charge_correction_in_that_eV": 1.08, "film's_bonds_changed": {"broken": {"Si–C": 1, "Si–H": 1}, "made": {"Si–N": 1}}, "neighbours_Å": "H 1.57, C 2.02, N 2.22, Si 2.27, N 2.51", "guest's_Bader_charge_e": -0.04, "cell's_moment_μB": 1.0, "guest's_Hirshfeld_moment_μB": 0.59, "lowest_empty_level": {"over_the_film's_valence_edge_eV": -0.49, "share_on_the_guest": 0.48}, "atoms_within_3.6_Å_of_the_guest_xyz": "H 0.34 0.16 1.53; C -1.97 0.30 0.32; N 0.62 -0.79 -1.98; Si -0.57 -2.16 0.40; N 2.47 -0.28 -0.33; Si 1.84 -1.75 -1.07; H 2.52 0.39 -1.11; Si -0.81 -1.73 -2.47; Si -2.26 2.09 0.78; C 1.02 -3.01 0.02; Si -3.07 -0.18 -1.22; H -1.01 2.23 -2.39; H 0.37 0.76 3.32; N -1.34 -2.56 1.85; C -1.38 -2.93 -1.16; H 1.32 1.56 -2.88; C -2.16 -0.47 -2.78; H 2.40 2.07 1.64; N -1.40 2.45 2.20"}, "cell 2": {"from_its_crystal_eV": 4.89, "charge_correction_in_that_eV": 0.99, "film's_bonds_changed": {"broken": {"Si–H": 2, "Si–N": 1, "Si–C": 1}, "made": {"Si–H": 1, "Si–N": 1}}, "neighbours_Å": "H 1.61, N 2.13, N 2.20, C 2.20, Si 2.30, Si 2.43", "guest's_Bader_charge_e": 0.1, "cell's_moment_μB": 1.0, "guest's_Hirshfeld_moment_μB": 0.6, "highest_filled_level": {"over_the_film's_valence_edge_eV": -1.41, "share_on_the_guest": 0.29}, "lowest_empty_level": {"over_the_film's_valence_edge_eV": -0.18, "share_on_the_guest": 0.5}, "atoms_within_3.6_Å_of_the_guest_xyz": "H 0.56 -0.88 -1.22; N -0.52 1.66 1.23; N 1.81 -0.72 1.03; C -1.65 0.89 -1.16; Si -0.88 -1.02 1.86; H -0.34 -2.37 -0.12; Si -0.96 2.22 -0.26; H 2.42 -1.00 0.26; C -1.19 -2.37 0.58; H 2.22 1.83 0.57; Si 2.44 0.85 1.67; Si -2.62 -2.19 -0.57; N -2.25 -0.38 2.62; H 1.30 0.88 -3.13; Si -3.41 0.56 -0.63; Si 1.73 -2.08 2.24; C 0.31 -1.47 3.24"}, "cell 3": {"from_its_crystal_eV": 3.73, "charge_correction_in_that_eV": 0.92, "film's_bonds_changed": {"broken": {"Si–H": 3}, "made": {"Si–N": 1, "N–H": 1}}, "neighbours_Å": "H 1.56, H 1.61, H 1.85, Si 2.32, Si 2.38", "guest's_Bader_charge_e": -0.78, "cell's_moment_μB": 1.0, "guest's_Hirshfeld_moment_μB": 0.43, "highest_filled_level": {"over_the_film's_valence_edge_eV": -0.38, "share_on_the_guest": 0.28}, "lowest_empty_level": {"over_the_film's_valence_edge_eV": 0.71, "share_on_the_guest": 0.31}, "atoms_within_3.6_Å_of_the_guest_xyz": "H 0.72 -0.87 1.07; H 1.59 0.21 -0.13; H -1.23 1.17 -0.73; Si 0.49 1.79 1.40; C -1.52 0.64 -1.71; Si -1.74 0.21 1.61; H 1.66 2.07 -0.65; H -2.25 -0.15 -1.54; H -1.67 -2.17 -0.59; H -0.16 -2.84 0.05; N 0.64 -1.12 -2.82; C -0.88 -2.91 -0.77; Si -0.41 0.25 -3.16; C -1.14 1.87 2.34; H 2.14 0.27 2.45; H -2.06 1.52 -2.07; H 3.02 -1.43 -0.63; C 2.13 1.36 2.35; H 2.35 1.62 -2.04; N 2.02 2.46 -1.52; N 0.67 3.42 0.69; H 1.82 -2.25 2.11; Si -0.20 -2.60 -2.47"}, "cell 4": {"from_its_crystal_eV": 5.15, "charge_correction_in_that_eV": 1.13, "film's_bonds_changed": "none", "neighbours_Å": "H 1.60, H 1.66, N 2.17, N 2.40, N 2.40", "guest's_Bader_charge_e": 0.22, "cell's_moment_μB": 1.0, "guest's_Hirshfeld_moment_μB": 0.66, "lowest_empty_level": {"over_the_film's_valence_edge_eV": -0.06, "share_on_the_guest": 0.53}, "atoms_within_3.6_Å_of_the_guest_xyz": "H -0.87 1.33 -0.19; H 1.06 1.22 0.38; N -1.59 -1.30 -0.72; N -0.54 -1.55 1.75; N 1.59 -1.76 -0.33; Si -2.39 0.17 0.09; Si 1.35 0.94 2.09; H 1.17 0.95 -2.21; H 2.37 -1.48 0.25; Si -1.42 -2.58 0.54; C 2.14 0.44 -2.28; Si 2.04 -1.39 -2.00; C 2.43 -0.53 2.03; H 2.98 -0.47 1.09; Si -1.15 -1.67 -2.52; Si -1.37 -0.38 2.94; Si 1.17 -1.95 2.35; H 2.83 0.94 -1.58; C -2.75 0.52 1.93; C 0.12 0.68 3.40"}}}, "+3": {"mean_from_its_crystal_eV": {"r²SCAN": 7.24, "r²SCAN+rVV10": 7.15, "PBEsol": 6.57}, "mean_from_the_free_atom_eV": {"r²SCAN": 0.13, "r²SCAN+rVV10": -0.43, "PBEsol": -1.8, "HSE06": 0.02, "DD-PBE0": 0.08}, "r²SCAN_lowest_sites": {"cell 1": {"from_its_crystal_eV": 7.83, "charge_correction_in_that_eV": 2.48, "film's_bonds_changed": {"broken": {"Si–H": 1}, "made": {"Si–N": 1}}, "neighbours_Å": "H 1.58, H 1.70, N 2.22, N 2.23, C 2.27, Si 2.31, C 2.52, Si 2.52", "guest's_Bader_charge_e": 0.29, "cell's_moment_μB": 0, "lowest_empty_level": {"over_the_film's_valence_edge_eV": -0.06, "share_on_the_guest": 0.34}, "atoms_within_3.6_Å_of_the_guest_xyz": "H -0.15 1.55 -0.22; H 0.03 0.21 1.69; N 0.29 -0.58 -2.13; N 2.18 -0.04 -0.50; C -2.26 0.18 0.08; Si -1.28 -1.91 0.17; C 0.55 -2.45 -0.07; Si 1.56 -1.51 -1.28; H 2.22 0.67 -1.24; H 1.07 -2.73 0.84; Si -1.11 0.97 2.79; Si -2.49 2.05 0.52; Si -1.13 -1.52 -2.67; N -1.63 2.37 1.98; H 2.19 2.28 1.55; N -1.79 -2.58 1.62; C -1.81 -2.73 -1.39; Si 3.50 0.44 0.62"}, "cell 2": {"from_its_crystal_eV": 7.88, "charge_correction_in_that_eV": 2.49, "film's_bonds_changed": {"broken": {"Si–H": 1, "Si–C": 1, "C–H": 1}, "made": {"Si–N": 1, "C–H": 1}}, "neighbours_Å": "H 1.55, H 2.00, N 2.11, C 2.15, N 2.16, N 2.44, Si 2.45", "guest's_Bader_charge_e": 0.58, "cell's_moment_μB": 0, "lowest_empty_level": {"over_the_film's_valence_edge_eV": 0.42, "share_on_the_guest": 0.42}, "atoms_within_3.6_Å_of_the_guest_xyz": "H 0.92 -0.58 1.10; H 1.84 0.71 -0.31; N -1.60 -1.35 0.30; C -1.10 1.38 1.24; N 0.58 -1.29 -1.64; N -1.19 1.07 -1.84; Si 0.32 0.44 -2.39; C 1.71 1.19 -1.34; Si -0.53 -2.41 -0.76; Si -1.88 1.87 -0.38; H 0.39 -1.73 2.40; H 1.59 2.26 -1.18; Si -1.91 -1.70 2.03; Si -0.17 2.31 2.38; Si -3.24 -0.79 -0.39; Si -2.82 1.00 1.88; N 0.10 -3.54 0.38; C -0.43 -1.70 3.12; H 3.02 -1.94 -0.08"}, "cell 3": {"from_its_crystal_eV": 5.74, "charge_correction_in_that_eV": 2.33, "film's_bonds_changed": {"broken": {"Si–H": 3}, "made": {"Si–N": 1, "N–H": 1}}, "neighbours_Å": "H 1.58, H 1.59, H 1.79, Si 2.38, Si 2.39", "guest's_Bader_charge_e": -0.67, "cell's_moment_μB": 0, "lowest_empty_level": {"over_the_film's_valence_edge_eV": 0.2, "share_on_the_guest": 0.28}, "atoms_within_3.6_Å_of_the_guest_xyz": "H 0.50 -0.93 1.18; H 1.38 -0.53 0.60; H -1.20 1.18 -0.62; C -1.43 0.61 -1.62; Si -1.67 0.23 1.68; Si 0.56 1.81 1.46; H -2.15 -0.21 -1.48; H -1.62 -2.20 -0.50; H 1.72 2.16 -0.53; H -0.10 -2.89 0.13; N 0.72 -1.09 -2.67; C -0.82 -2.92 -0.69; Si -0.32 0.26 -3.11; H -1.99 1.50 -1.92; C -1.07 1.86 2.39; H 2.19 0.25 2.54; H 2.40 1.57 -1.92; C 2.19 1.33 2.39; N 2.07 2.43 -1.44; H 3.22 -1.30 -0.59; Si -0.12 -2.60 -2.39; N 0.74 3.41 0.74; H -3.54 0.55 0.05"}, "cell 4": {"from_its_crystal_eV": 7.5, "charge_correction_in_that_eV": 2.36, "film's_bonds_changed": {"broken": {"Si–H": 2, "Si–C": 1}, "made": {"Si–H": 1}}, "neighbours_Å": "H 1.58, H 1.64, N 2.19, N 2.25, C 2.29, Si 2.36, N 2.63", "guest's_Bader_charge_e": 0.35, "cell's_moment_μB": 0, "lowest_empty_level": {"over_the_film's_valence_edge_eV": -0.06, "share_on_the_guest": 0.42}, "atoms_within_3.6_Å_of_the_guest_xyz": "H 0.01 1.01 -1.21; H 0.83 1.36 0.38; N -1.37 -1.39 -0.98; N -0.24 -1.66 1.51; C -1.86 0.49 1.26; Si -2.32 0.00 -0.42; Si 1.51 0.92 1.91; N 1.83 -1.79 -0.59; Si -1.03 -0.48 2.67; Si -1.17 -2.66 0.32; H 2.57 -1.45 0.01; C 2.62 -0.54 1.80; H 1.46 0.87 -2.76; Si 1.43 -2.01 2.13; C 0.35 0.64 3.25; H 3.22 -0.48 0.89; Si -0.90 -1.75 -2.78; Si 2.28 -1.43 -2.25; Si -2.18 2.35 1.51; H 2.94 0.92 -1.78; C 2.42 0.39 -2.59"}}}}, "doubts": ["Some of these results are doubtful; see the notes after them."], "notes_on_the_results": {"doubts": ["No lower charge than the stablest was tried.", "At charge +1 in cell 4, the film ends 0.07 eV lower in r²SCAN once the guest is taken out again, and that gain isn't counted.", "At charge +2 in cell 4, the film ends 0.07 eV lower in r²SCAN once the guest is taken out again, and that gain isn't counted.", "At charge +3 in cell 4, the film ends 0.07 eV lower in r²SCAN once the guest is taken out again, and that gain isn't counted."]}, "run_times": ["the guest's starting places, by geometry alone, 4 runs: 19 to 26 s each on 4 vCPUs (AMD EPYC, Intel Xeon).", "relaxations with a learned potential, and not DFT, 40 runs (141 atoms): 4 to 32 s each on one shared H100.", "relaxations at each charge, in r²SCAN at the searches' cutoff, in our DFT code, 4 runs (141 atoms): 211 to 235 s each on one H200.", "relaxations at each charge, in r²SCAN at the searches' cutoff, in our DFT code, 9 runs (141 atoms): 122 to 2,172 s each on 4 vCPUs (AMD EPYC 9755, Intel Xeon).", "single points in r²SCAN, then r²SCAN+rVV10, then PBEsol, with the search for lower states, in our DFT code, 24 runs (140 to 141 atoms): 51 to 468 s each on 8 vCPUs (AMD EPYC, AMD EPYC 9755, Intel Xeon).", "single points in HSE06, then DD-PBE0, with the search for lower states, in our DFT code, 4 runs (140 atoms): 12 to 20 s each on one H200.", "relaxations of the film with the guest taken out, in r²SCAN at the searches' cutoff, in our DFT code, 4 runs (140 atoms): 590 to 1,146 s each on 4 vCPUs (AMD EPYC 9755, Intel Xeon).", "single points in r²SCAN, with the search for lower states, in our DFT code, 4 runs (140 atoms): 79 to 1,479 s each on 8 vCPUs (AMD EPYC, AMD EPYC 9755, Intel Xeon).", "single points in HSE06, then DD-PBE0, with the search for lower states, in our DFT code, 15 runs (141 atoms): 24 to 53 s each on one H100.", "single points in HSE06, then DD-PBE0, with the search for lower states, in our DFT code, 5 runs (141 atoms): 306 to 707 s each on 16 vCPUs (AMD EPYC, Intel Xeon).", "the free atom in r²SCAN, in our DFT code (1 atoms): 272 s on 8 vCPUs (AMD EPYC).", "the free atom in r²SCAN+rVV10, in our DFT code (1 atoms): 353 s on 8 vCPUs (AMD EPYC).", "the free atom in PBEsol, in our DFT code (1 atoms): 389 s on 8 vCPUs (AMD EPYC).", "the free atom in HSE06, in our DFT code (1 atoms): 138 s on 8 vCPUs (AMD EPYC).", "the free atom in DD-PBE0, in our DFT code (1 atoms): 127 s on 8 vCPUs (AMD EPYC).", "the guest's own crystal, relaxed in r²SCAN, in our DFT code (1 atoms): 13 s on 8 vCPUs (AMD EPYC).", "the guest's own crystal, relaxed in r²SCAN+rVV10, in our DFT code (1 atoms): 15 s on 8 vCPUs (AMD EPYC).", "the guest's own crystal, relaxed in PBEsol, in our DFT code (1 atoms): 10 s on 8 vCPUs (AMD EPYC)."]}